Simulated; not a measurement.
{"formula": "Rb2Fe2Br7", "space_group": "P1", "property": "orbital make-up of the electronic states", "method": {"name": "r²SCAN+U+rVV10 (U = 2.5 eV on Fe), with Löwdin's projections of the states", "program": "our DFT code", "known_error": "In our tests on eleven compounds of Cr to Ni, VASP's U, which acts on other orbitals than our DFT code's, gave the d states 1 to 9 points more of the valence edge, in one made the lowest empty state another band's, and moved the d states' centre up by up to 0.4 eV and the anion's p down by up to 0.6 in the five where those were compared, while another choice of orbitals often changes a share by 10 to 60% of itself."}, "notes": ["Our DFT code projects the states on free atoms' orbitals, made orthogonal by Löwdin's method, and our own script averages over energy, so counts and shares are approximate.", "A shell's centre is the mean energy of the middle 80% of its filled states, over all its element's atoms, and its marks are the means around their 10% and 90% points. Its count includes its share of the bonds, so a formally empty shell has one too.", "Energies are from the valence-band top, and states are counted down to −12 eV, or −17 for Rb 4p and Br 4p. A shell may have gaps between its marks, so its centre is a mean and needn't be a level. Weight in a distant band can pull a mark far out, and the centre too.", "The U lowers the filled states of the shell that it acts on and raises the empty ones, so these figures depend on its size.", "The shares of the highest filled and the lowest empty state are means over any states that are degenerate with them. Those within 0.3 eV can differ, since a flatter band nearby can outweigh that state.", "The rest of the states lies in shells that aren't named, such as most elements' outer s, or in no orbital, as between the atoms. Most metals' empty p shells aren't projected on, so their neighbours' counts and shares take in part of that weight.", "These states are calculated without spin–orbit coupling, which would split Br 4p and Rb 4p.", "The remaining notes are on the crystal's structure and ground state.", "In our tests on five chlorides and bromides, the gap in r²SCAN with a U was up to 1.5 eV too narrow.", "r²SCAN+U+rVV10 can choose the wrong magnetic order, or give one to a crystal that really has none.", "With a U, an order of the d orbitals can distort a crystal far more than it really does."], "caution": "The crystal's structure or ground state is in some doubt; see the notes after the results.", "structure": {"cell": {"a": 6.032, "b": 7.192, "c": 9.181, "alpha": 107.78, "beta": 93.93, "gamma": 90.68}, "sites": [["Rb", "1a", 0, 0, 0], ["Rb", "1a", 0.4928, 0.5419, 0.4846], ["Fe", "1a", 0.1847, 0.0376, 0.4915], ["Fe", "1a", 0.3943, 0.4547, 0.9233], ["Br", "1a", 0.361, 0.8526, 0.2758], ["Br", "1a", 0.4918, 0.1833, 0.6704], ["Br", "1a", 0.4928, 0.7519, 0.8657], ["Br", "1a", 0.51, 0.2914, 0.1095], ["Br", "1a", 0.9797, 0.2672, 0.4099], ["Br", "1a", 0.9837, 0.8276, 0.5892], ["Br", "1a", 0.9874, 0.4393, 0.8981]], "relaxed_in": "r²SCAN+U+rVV10 (U = 2.5 eV on Fe)", "starting_structure": "a calculated one from the Alexandria database"}, "values": {"filled_shells": {"Rb 4p": {"electrons_per_atom": 6.0, "centre_eV": -9.97, "lower_mark_eV": -10.2, "upper_mark_eV": -9.8}, "Fe 3d": {"electrons_per_atom": 6.1, "centre_eV": -4.98, "lower_mark_eV": -7.2, "upper_mark_eV": -1.2}, "Br 4p": {"electrons_per_atom": 5.6, "centre_eV": -2.22, "lower_mark_eV": -4.0, "upper_mark_eV": -0.9}}, "shares_within_0.3_eV_of_the_valence_band_top_percent": {"Fe 3d": 62, "Br 4p": 37, "the rest": 1}, "shares_within_0.3_eV_of_the_conduction_band_bottom_percent": {"Fe 3d": 77, "Br 4p": 20, "the rest": 3}, "shares_of_the_highest_filled_state_percent": {"Fe 3d": 60, "Br 4p": 39, "the rest": 1}, "shares_of_the_lowest_empty_state_percent": {"Fe 3d": 72, "Br 4p": 25, "the rest": 3}}, "ground_state": {"method": "r²SCAN+U+rVV10", "program": "our DFT code", "energy_above_hull_meV_per_atom": 59, "magnetic_order": "antiferromagnetic"}, "notes_on_the_results": {"notes": ["The highest energy at which Rb 4p holds most of the states is −9.73 eV, and the next band begins 2.45 eV above that.", "The remaining notes are on the crystal's structure and ground state.", "The crystal's relaxation began in space group C2/m with 11 atoms in the primitive cell, and didn't keep that symmetry.", "The electrons with a U may settle in several states, and this is the lowest that a search found in this cell."]}, "run_times": {"this_property": ["Our DFT code, r²SCAN+U+rVV10 single point with density of states (22 atoms, 4×4×4 k-mesh, 7×7×7 k-mesh for the density of states, spin-polarised): 8.3 min on 16 vCPUs (Intel Xeon)."]}}